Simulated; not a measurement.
{"formula": "CdS", "space_group": "P6_3mc", "property": "relaxed structure and ground state", "method": {"name": "PBE", "program": "dft", "in_general": "The crystal is relaxed with density functional theory in a plane-wave PAW code, using PBE, a GGA functional, with spin. DFT starts from a learned potential's guess (PET-MAD or PET-OMat) where that lies near the starting structure, and from the starting structure too where the guess goes far. A few collinear magnetic orders are tried wherever a moment survives, and the relaxation keeps the starting symmetry unless such an order lowers it. All this is at 0 K, for perfectly ordered crystals, without zero-point energy, spin–orbit coupling, a Hubbard U or long-range dispersion forces."}, "values": {"volume_Å3_per_atom": 26.04, "density_g_per_cm3": 4.61, "formation_energy_eV_per_atom": -0.66, "band_gap_eV": 1.11, "least_direct_gap_eV": 1.11, "magnetic_order": "none"}, "structure": {"cell": {"a": 4.198, "c": 6.826}, "sites": [["Cd", "2b", "1/3", "2/3", 0], ["S", "2b", "1/3", "2/3", 0.377]], "relaxed_in": "PBE", "starting_structure": "a measured one from the Crystallography Open Database", "before_relaxation": {"space_group": "P6_3mc", "cell": {"a": 4.15, "c": 6.737}, "sites": [["Cd", "2b", "1/3", "2/3", 0], ["S", "2b", "1/3", "2/3", 0.375]]}}, "measured": ["Measured at an unlisted temperature: a = 4.150 Å and c = 6.737 Å (Ulrich and Zachariasen, Zeitschrift für Kristallographie, 1925; COD 1011054). Cells that old were often given in kX units, and so may be 0.2% too short. The relaxed volume is 3.7% larger. In the measured cell, the relaxed fractional coordinates put every atom within 0.01 Å of its measured place."], "notes_on_the_results": {"notes": ["Relaxed CdS: space group P6_3mc, 4 atoms in the primitive cell, 26.04 Å³ per atom, 4.61 g/cm³", "Neighbours: Cd has 4 S (3 at 2.56 and 1 at 2.57 Å) [CdS₄ tetrahedron]. S has 4 Cd (3 at 2.56 and 1 at 2.57 Å).", "Formation energy: −0.660 eV per atom, from hcp Cd (space group P6_3/mmc) and orthorhombic S₈ (space group Fddd).", "Magnetism: no moments survive from a start with parallel spins.", "Band gap (PBE): 1.11 eV, direct, at Γ."]}, "run_times": {"this_calculation": ["PBE single point, 2 runs (4 atoms): 6 s (486 k-points) and 7 s (144 k-points, spin-polarised) on 4 vCPUs (Intel Xeon).", "PBE relaxation (4 atoms, 144 k-points, 4 steps): 7 s on 4 vCPUs (Intel Xeon).", "PBE single point with band energies, 2 runs (4 atoms, 144 k-points): 4 s (bands at 3 k-points) and 11 s (bands at 64 k-points) on 4 vCPUs (Intel Xeon).", "Together these used 2.3 vCPU-minutes."]}}